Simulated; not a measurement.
{"formula": "CrZrO4", "space_group": "P2/c", "property": "lattice thermal conductivity", "of": {"temperature_K": 600}, "method": {"name": "the phonons' Boltzmann equation with three-phonon, four-phonon and isotope scattering but none by spins, and wave-like tunnelling between branches, on forces from r²SCAN+U", "program": "The DFT code, phono3py 4.13 and FourPhonon 1.3, with our own scripts for the force constants", "known_error": "In our test of r²SCAN near 300 K on 7 crystals with such strongly damped phonons, it was typically a factor of 1.4 from the measured value, and mostly too low. None of those was a metal or a magnet, or held hydrogen."}, "notes": ["The crystal is taken as perfectly ordered, and any mixing of its elements on one kind of site, as in a solid solution, would usually lower the conductivity, and greatly if their masses differ widely.", "The conductivity is a mean over directions, for the perfect lattice as it is at 0 K, whether or not that survives to this temperature.", "The force constants were fitted to the forces in 58 randomly displaced supercells, with Born charges found by perturbation theory with PBEsol+U, on the crystal as relaxed in that, with a U of 2.8 eV on Cr.", "The forces are those of the antiferromagnetic state that was calculated, at 0 K. Heat that the spins carry is left out, and so is their scattering of phonons. That scattering would lower the lattice's part, above all where the spins are disordered. In our test at 300 K, MnF₂, MnO and MnTe, and NiO and Fe₂O₃ with a U, came out at 0.7 to 1.4 times their measured conductivities, but Cr₂O₃ at 3.4 times.", "The strongest bonds set the cubic forces' share, which says little of a loosely held atom.", "The carriers' medians are weighted by the heat that each mode carries, and that of the free path needn't be the product of the other two. These medians follow whichever modes still carry the heat, so more scattering can raise them.", "Branches are counted from the lowest at each wavevector.", "The phonons' mesh has 729 wavevectors, and a listed mode's share of the heat is that of all its equivalent wavevectors together. The modes nearest Γ also stand for the longer waves that the mesh misses, so their shares, and those of the lowest frequencies, depend on the mesh.", "Tunnelling between branches is in the conductivity, and is left out of the shares of the heat and of the medians.", "An element's sites are numbered in the order in which the structure lists them.", "The heat capacity and the diffusivity too are the vibrations' alone.", "Wavevectors q are in the reciprocal axes of the conventional cell.", "The remaining notes are on the crystal's structure and ground state.", "r²SCAN+U can choose the wrong magnetic order, or give one to a crystal that really has none."], "caution": "Some of these results are doubtful; see the notes after them.", "values": {"conductivity_W_per_m_K": 4.9, "conductivity_by_axis_W_per_m_K": {"a": 5.4, "b": 3.7, "c": 5.4}, "principal_conductivities_W_per_m_K": [3.7, 4.6, 6.5], "isotopically_pure_conductivity_W_per_m_K": 4.9, "conductivity_in_100_nm_grains_W_per_m_K": 4.1, "conductivity_by_axis_within_one_100_nm_grain_W_per_m_K": {"a": 4.4, "b": 3.2, "c": 4.5}, "frequency_below_which_heat_is_carried_in_100_nm_grains_cm-1": {"50%": 122, "90%": 405}, "percent_of_heat_by_the_lowest_three_branches_in_100_nm_grains": 61, "lattice_thermal_diffusivity_mm2_per_s": 1.3, "isochoric_heat_capacity_MJ_per_m3_K": 3.71, "heat_carriers": {"median_free_path_nm": 11, "median_speed_km_per_s": 4.0, "median_lifetime_ps": 2.4, "percent_of_heat_capacity_that_carries_half_the_heat": 0.92}, "frequency_below_which_heat_is_carried_cm-1": {"50%": 100, "90%": 371}, "percent_of_heat_by_frequency_cm-1": {"0 to 100": 50, "100 to 200": 26, "200 to 300": 10, "300 to 400": 5, "400 to 500": 3, "500 to 600": 3, "over 600": 2}, "percent_of_heat_by_branch": {"1": 18, "2": 27, "3": 23, "4": 2, "5": 4, "6": 2, "7 to 36": 23}, "modes_that_carry_the_most_heat": [{"branch": 3, "at": "q = (1/9, 0, 0)", "equivalent_wavevectors": 2, "frequency_cm-1": 68, "speed_km_per_s": 8.6, "lifetime_ps": 14, "percent_of_heat": 4.3}, {"branch": 3, "at": "q = (0, 0, 1/9)", "equivalent_wavevectors": 2, "frequency_cm-1": 65, "speed_km_per_s": 8.5, "lifetime_ps": 13, "percent_of_heat": 3.9}, {"branch": 3, "at": "q = (0, 1/9, 1/9)", "equivalent_wavevectors": 4, "frequency_cm-1": 83, "speed_km_per_s": 7.8, "lifetime_ps": 4.2, "percent_of_heat": 1.8}, {"branch": 2, "at": "q = (0, 0, 1/9)", "equivalent_wavevectors": 2, "frequency_cm-1": 33, "speed_km_per_s": 4.3, "lifetime_ps": 22, "percent_of_heat": 1.7}, {"branch": 2, "at": "q = (1/9, 1/9, 0)", "equivalent_wavevectors": 4, "frequency_cm-1": 50, "speed_km_per_s": 4.6, "lifetime_ps": 11, "percent_of_heat": 1.7}, {"branch": 2, "at": "q = (1/9, 0, 0)", "equivalent_wavevectors": 2, "frequency_cm-1": 35, "speed_km_per_s": 4.3, "lifetime_ps": 19, "percent_of_heat": 1.6}, {"branch": 3, "at": "q = (1/9, 1/9, 0)", "equivalent_wavevectors": 4, "frequency_cm-1": 86, "speed_km_per_s": 7.8, "lifetime_ps": 3.5, "percent_of_heat": 1.5}, {"branch": 2, "at": "q = (1/9, 0, −1/9)", "equivalent_wavevectors": 2, "frequency_cm-1": 47, "speed_km_per_s": 4.4, "lifetime_ps": 20, "percent_of_heat": 1.5}], "heat_capacity_weighted_anharmonic_linewidth_percent_of_frequency": 4.2, "cubic_forces_at_classical_thermal_displacements_percent_of_harmonic": 18, "four_phonon_percent_of_heat_carrying_phonons_scattering": 7, "tunnelling_percent_of_conductivity": 17}, "structure": {"cell": {"a": 4.8, "b": 5.145, "c": 5.019, "beta": 97.66}, "sites": [["Cr", "2e", 0, 0.1835, 0.25], ["Zr", "2f", 0.5, 0.7279, 0.25], ["O", "4g", 0.2431, 0.0571, 0.0174], ["O", "4g", 0.2556, 0.4227, 0.4031]], "relaxed_in": "r²SCAN+U (U = 1 eV on Cr)", "starting_structure": "a calculated one from the Alexandria database"}, "ground_state": {"method": "r²SCAN+U", "program": "dft", "energy_above_hull_meV_per_atom": 68, "magnetic_order": "antiferromagnetic"}, "notes_on_the_results": {"notes": ["The direction of the lowest principal value lies along b.", "The conductivity would be 6% higher without four-phonon scattering, and unchanged in the relaxation-time approximation.", "Our own correction for the longest sound waves, which phono3py's mesh samples poorly, gives 11% of the conductivity.", "The grains' walls are taken to scatter every phonon. The conductivity in grains includes 0.85 W/(m K) of tunnelling, which was calculated again with the walls' scattering added to the modes' widths. The values by axis within one grain include tunnelling.", "Tunnelling isn't calculated again for the mean values without four-phonon scattering and with one isotope of each element, but is held at 0.85 W/(m K).", "By the fitted force constants, the lowest optical mode at Γ is 135 cm⁻¹, with 66% of its kinetic energy on Zr and 29% on Cr; and the lowest mode of the waves that double the cell, at q = (0, 1/2, 0), is 82 cm⁻¹, moving the atoms mostly along c, with 50% of its kinetic energy on Cr, 34% on Zr and 16% on O (15% on O1). A mode can be low because its atoms are heavy, so these shares needn't show which atom is held most loosely. But a separate calculation by frozen waves gave 64 cm⁻¹ for the lowest mode of the waves that double the cell. So at least one of the two calculations is off there, and the conductivity may be too.", "At 600 K its phonons are strongly damped. Heat then also shifts their frequencies, which is left out, and can change the value by a third or more.", "A separate calculation of its harmonic spectrum, by frozen waves, found no imaginary mode at its own wavevectors.", "The remaining notes are on the crystal's structure and ground state.", "In our tests on oxides of tetravalent or pentavalent Cr, so narrow a gap in r²SCAN with a U was typically a quarter of HSE06's. So it may be several times too narrow, though the only one that we could set against measurement was too wide."]}, "run_times": {"this_property": ["Drawing of randomly displaced supercells: 2 s on 4 vCPUs (AMD EPYC).", "r²SCAN+U single point, 62 runs (spin-polarised): from 38 s (72 atoms, 12 k-points) to 4.6 min (120 atoms, 12 k-points) on 16 vCPUs, summing to 1.9 h.", "PBEsol+U single point, 4 runs (24 atoms, spin-polarised): from 15 s (24 k-points, light settings) to 22 s (48 k-points) on 4 vCPUs (Intel Xeon), summing to 71 s.", "PBEsol+U single point, 2 runs (24 atoms, spin-polarised): 15 s (168 k-points) and 26 s (192 k-points) on 16 vCPUs (Intel Xeon).", "PBEsol+U search for the lowest filling of the orbitals, 2 runs (24 atoms, 12 k-points, spin-polarised, light settings): 10 to 74 s each on 4 vCPUs (Intel Xeon).", "PBEsol+U relaxation (24 atoms, 72 k-points, spin-polarised, 7 steps): 21 s on 16 vCPUs (Intel Xeon).", "PBEsol+U single point with band energies, 2 runs (24 atoms, 168 k-points, spin-polarised): 26 s (bands at 29 k-points) and 35 s (bands at 178 k-points) on 16 vCPUs (Intel Xeon).", "PBEsol+U DFPT permittivity and Born charges with their ground state (24 atoms, 168 k-points, further k-points of its own for the field's response, spin-polarised): 3.4 min on 16 vCPUs (Intel Xeon).", "phono3py and FourPhonon, phonon Boltzmann transport with three-phonon scattering and randomly sampled four-phonon processes, after a fit of force constants to given forces (12 atoms, 729 three-phonon q-points): 8.3 min on 16 vCPUs (AMD EPYC).", "Together these used 34 vCPU-hours."]}}